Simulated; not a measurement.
{"formula": "CaYCuS3", "space_group": "P2_1/m", "property": "effective masses", "method": {"name": "r²SCAN without spin–orbit coupling or phonons, as the bare bands' conductivity masses, averaged over each edge's carriers at 300 K", "program": "The DFT code and BoltzTraP2 26.3.1"}, "notes": ["A carrier's mass is the harmonic mean over directions.", "The distance to the next band is the least at one k-point, among the states within 0.1 eV of the edge.", "Values are capped at 50 mₑ. A heavier mass is only rough, and the interpolation's noise can make it far too light.", "Coordinates of k are in the reciprocal axes of the conventional cell.", "The remaining notes are on the crystal's structure and ground state.", "r²SCAN puts Cu's and Ag's filled d levels too high, so such a compound's gap is typically 0.6 to 1.1 eV too narrow, and can close."], "caution": "Some of these results are doubtful; see the notes after them.", "values": {"electron_mass_mₑ": 0.55, "electron_masses_by_direction_mₑ": {"along b": 0.33, "along a": 0.41, "normal to the ab plane": "over 50"}, "electron_density_of_states_mass_mₑ": 1.4, "effective_density_of_conduction_states_at_300_K_per_cm3": 4e+19, "conduction_bottom_at": "Γ", "distance_to_the_next_conduction_band_eV": 0.58, "hole_mass_mₑ": 1.3, "hole_masses_by_direction_mₑ": {"along b": 0.46, "at 8° from [101]": 23, "at 5° from [10−1]": 50}, "hole_density_of_states_mass_mₑ": 4.8, "effective_density_of_valence_states_at_300_K_per_cm3": 2.7e+20, "valence_top_at": "near k = (0.13, 0, −0.29)", "distance_to_the_next_valence_band_eV": 0.24}, "structure": {"cell": {"a": 8.017, "b": 3.842, "c": 8.484, "beta": 102.08}, "sites": [["Ca", "2e", 0.1822, 0.25, 0.2336], ["Y", "2e", 0.6706, 0.25, 0.1736], ["Cu", "2e", 0.0844, 0.25, 0.5832], ["S", "2e", 0.0976, 0.25, 0.8603], ["S", "2e", 0.575, 0.25, 0.8379], ["S", "2e", 0.7796, 0.25, 0.4965]], "relaxed_in": "r²SCAN", "starting_structure": "a calculated one from the Open Quantum Materials Database"}, "ground_state": {"method": "r²SCAN", "program": "dft", "energy_above_hull_meV_per_atom": 15, "magnetic_order": "none"}, "notes_on_the_results": {"notes": ["Electrons, whose edge lies at Γ: 0.33 mₑ along b, 0.41 along a and 82 normal to the ab plane, with a harmonic mean of 0.55. Their density-of-states mass, with all bands and valleys, is 1.37 mₑ. At the edge's own wavevector, the next band lies 0.64 eV higher. Among the states within 0.1 eV of the edge, that vertical distance falls to about 0.58 eV.", "The valence band comes within 0.02 eV of its top at Γ too.", "The gap of these bands, 0.86 eV, is well under HSE06's with spin–orbit coupling, 1.56, so their edges may be other states than the real ones, or have other shapes.", "The remaining notes are on the crystal's structure and ground state.", "The crystal lies 15 meV per atom above another structure of this formula, one from OQMD in space group Pnma."], "on_the_method": {"known_error": "These bands' gap is far from HSE06's, which our tests don't cover, and a light band's mass can then be off by a factor of two or more."}}, "run_times": {"this_property": ["r²SCAN single point with band energies, 6 runs (12 atoms, 90 k-points): from 8 s (bands at 134 k-points) to 14 s (bands at 320 k-points) on 16 vCPUs (AMD EPYC), summing to 66 s.", "r²SCAN single point with band energies (12 atoms, 90 k-points, bands at 1 k-point): 11 s on 4 vCPUs (AMD EPYC).", "BoltzTraP2, band interpolation and Boltzmann transport (12 atoms, 3 bands, 594 irreducible k-points): 24 s on 4 vCPUs (AMD EPYC).", "Together these used 20 vCPU-minutes."]}}